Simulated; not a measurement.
{"formula": "MgFe2Cr3O8", "space_group": "Cm", "property": "Bader charges", "method": {"name": "r²SCAN+U (U = 2.5 eV on Fe and 1 eV on Cr), with Bader's analysis of the density", "program": "our DFT code", "known_error": "In our tests on over 100 crystals, our DFT code's and VASP's mean charges of an element differed by 0.01 e in the median, and by about 0.3 e at most, in perchlorates, where our DFT code's match a calculation with all the electrons."}, "notes": ["Sites are numbered by element in the order of the structure's list, and are given only where an element's atoms differ by 0.05 e or more.", "A Bader charge is not an oxidation state: in a salt it's usually smaller, and in an alloy it also counts how the atoms share the space.", "Our own script averages the atoms' charges, and gives any maximum of the density on a bond between two like atoms of a non-metal or metalloid to those atoms.", "The remaining notes are on the crystal's structure and ground state.", "In our tests on oxides, the gap in r²SCAN with a U missed measured ones by 0.5 eV on average, and was about as often too wide as too narrow.", "r²SCAN+U can choose the wrong magnetic order, or give one to a crystal that really has none.", "With a U, an order of the d orbitals can distort a crystal far more than it really does."], "values": {"mean_charges_e": {"Mg": 1.75, "Fe": 1.68, "Cr": 1.85, "O": -1.33}, "charges_of_unlike_sites_e": {"Fe1": 1.45, "Fe2": 1.91, "O1": -1.3, "O2": -1.29, "O3": -1.37, "O4": -1.36, "O5": -1.3, "O6": -1.37}, "mean_basin_volumes_Å3": {"Mg": 5.3, "Fe": 9.5, "Cr": 7.7, "O": 12.6}}, "structure": {"cell": {"a": 10.271, "b": 5.931, "c": 5.913, "beta": 124.68}, "sites": [["Mg", "2a", 0, 0, 0], ["Fe", "2a", 0.2482, 0, 0.7503], ["Fe", "2a", 0.6233, 0, 0.8718], ["Cr", "2a", 0.6258, 0, 0.3717], ["Cr", "4b", 0.3744, 0.2502, 0.3729], ["O", "2a", 0.3856, 0, 0.6098], ["O", "2a", 0.3884, 0, 0.1606], ["O", "2a", 0.8641, 0, 0.1363], ["O", "2a", 0.8636, 0, 0.5903], ["O", "4b", 0.1105, 0.2721, 0.6047], ["O", "4b", 0.137, 0.2692, 0.1375]], "relaxed_in": "r²SCAN+U (U = 2.5 eV on Fe and 1 eV on Cr)", "starting_structure": "a calculated one from the Materials Project"}, "ground_state": {"method": "r²SCAN+U", "program": "our DFT code", "energy_above_hull_meV_per_atom": 11, "magnetic_order": "antiferromagnetic"}, "notes_on_the_results": {"notes": ["The remaining notes are on the crystal's structure and ground state.", "The crystal's structure is within 0.1 Å of space group R3m.", "The crystal's relaxation began in space group R3m with 14 atoms in the primitive cell, and didn't keep that symmetry."]}, "run_times": {"this_property": ["Our DFT code, r²SCAN+U single point with Bader charges (28 atoms, 160 k-points, spin-polarised): 3.4 min on 16 vCPUs (AMD EPYC)."]}}